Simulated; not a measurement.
{"formula": "Ni2IrB", "space_group": "Cmcm", "property": "Bader charges", "method": {"name": "r²SCAN, with Bader's analysis of the density", "program": "our DFT code", "known_error": "In our tests on over 100 crystals, our DFT code's and VASP's mean charges of an element differed by 0.01 e in the median, and by about 0.3 e at most, in perchlorates, where our DFT code's match a calculation with all the electrons."}, "notes": ["A Bader charge is not an oxidation state: in a salt it's usually smaller, and in an alloy it also counts how the atoms share the space.", "Our own script averages the atoms' charges, and gives any maximum of the density on a bond between two like atoms of a non-metal or metalloid to those atoms.", "Electrons between the atoms, as in an electride, count as an atom's unless the density has a maximum there.", "The values leave out spin–orbit coupling."], "caution": "The crystal's structure or ground state is in some doubt; see the notes after the results.", "values": {"mean_charges_e": {"Ni": 0.19, "Ir": -0.37, "B": -0.01}, "mean_basin_volumes_Å3": {"Ni": 9.4, "Ir": 15.5, "B": 6.4}}, "structure": {"cell": {"a": 2.838, "b": 8.2, "c": 7.009}, "sites": [["Ni", "8f", 0, 0.1399, 0.0658], ["Ir", "4c", 0, 0.4226, 0.25], ["B", "4c", 0, 0.7247, 0.25]], "relaxed_in": "r²SCAN", "starting_structure": "a calculated one from the Alexandria database"}, "ground_state": {"method": "r²SCAN", "program": "our DFT code", "energy_above_hull_meV_per_atom": 38, "magnetic_order": "ferromagnetic", "kind_of_order_is_decided_in_this_method": false}, "notes_on_the_results": {"notes": ["The remaining notes are on the crystal's structure and ground state.", "The magnetic order is undecided, since the lowest states are too close to rank with confidence. DFT often gives a metal weak moments that the real one lacks, so this one's may not be real."]}, "run_times": {"this_property": ["Our DFT code, r²SCAN single point with Bader charges (8 atoms, 1,080 k-points, spin-polarised): 43 s on 16 vCPUs (AMD EPYC)."]}}